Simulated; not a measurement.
{"formula": "SrCu2F6", "space_group": "C2/m", "property": "band gap", "method": {"name": "HSE06, without phonons or spin–orbit coupling", "program": "dft", "known_error": "In our tests on 44 magnetic insulators of 3d metals, HSE06 missed the measured gap, mostly an edge of absorption, by 0.7 eV on average, and was usually too wide."}, "notes": ["Whether the gap is direct is judged in the zone of the magnetic cell, which is twice as large as the crystal's primitive cell and folds its bands.", "Excitations within a partly filled d shell can absorb light far below this gap.", "The remaining notes are on the crystal's structure and ground state.", "r²SCAN can choose the wrong magnetic order, or give one to a crystal that really has none."], "structure": {"cell": {"a": 5.653, "b": 8.763, "c": 5.216, "beta": 94.78}, "sites": [["Sr", "2a", 0, 0, 0], ["Cu", "4h", 0, 0.3312, 0.5], ["F", "4i", 0.3678, 0, 0.2924], ["F", "8j", 0.1607, 0.1857, 0.7176]], "relaxed_in": "r²SCAN", "starting_structure": "a calculated one from the Alexandria database"}, "values": {"band_gap_eV": 4.9, "gap_type": "direct", "least_direct_gap_eV": 4.9, "sizes_of_the_largest_moments_within_atomic_spheres_μB": {"Cu": 0.82}}, "ground_state": {"method": "r²SCAN", "program": "dft", "energy_above_hull_meV_per_atom": 41, "band_gap_eV": 1.55, "magnetic_order": "antiferromagnetic"}, "notes_on_the_results": {"notes": ["The remaining notes are on the crystal's structure and ground state.", "The crystal's relaxation began in space group P-31m with 9 atoms in the primitive cell, and didn't keep that symmetry."]}, "run_times": {"this_property": ["HSE06 single point (18 atoms, 32 k-points, spin-polarised): 30 s on 16 vCPUs (AMD EPYC)."]}}